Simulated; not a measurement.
{"formula": "La6Si2SbTe3", "space_group": "C2/m", "property": "optical response and colour of a metal", "method": {"name": "r²SCAN+rVV10", "program": "dft", "known_error": "In our tests on 21 metals, its reflectance near 633 nm missed the measured one by 4 percentage points in the median, but by 19 to 28 in copper, TiN and AuAl₂, and in an earlier test by 38 in VN."}, "notes": ["The spectrum is that of independent particles, without local fields or spin–orbit coupling. The free electrons' damping isn't calculated, but taken as 0.1 eV. The transitions between bands are smeared by 0.1 eV, and their lifetimes, which would smooth peaks and dips, are left out.", "A reflectance is a flat surface's at normal incidence, and the colour is that of its mirror reflection in daylight. They and ε are means over polarisations. The film is free-standing and has that mean ε, and the sunlight is AM1.5G. The sphere is far smaller than the wavelength, and a value for a range is a mean over photon energy. The dip is the lowest clear local minimum from 390 to 750 nm, and its place is only rough.", "r²SCAN+rVV10 misplaces the f levels of La, so the transitions from or to them are unreliable.", "The lowest plasmon is taken as the first energy at which ε₁ rises through zero with an ε₂ under 2, or under 5 if that zero is sharp. The strongest peak of energy loss can lie far higher."], "structure": {"cell": {"a": 19.836, "b": 4.507, "c": 9.149, "beta": 103.95}, "sites": [["La", "4i", 0.1671, 0, 0.1047], ["La", "4i", 0.1729, 0, 0.5692], ["La", "4i", 0.4909, 0, 0.7496], ["Si", "4i", 0.3329, 0, 0.6661], ["Sb", "2a", 0, 0, 0], ["Te", "2c", 0, 0, 0.5], ["Te", "4i", 0.3364, 0, 0.1665]], "relaxed_in": "r²SCAN+rVV10", "starting_structure": "a calculated one from the Alexandria database"}, "values": {"unscreened_plasma_energy_of_free_electrons_eV": 2.59, "least_unscreened_plasma_energy_over_polarisations_eV": 2.42, "polarisation_of_plasmon_and_onset": "in the direction in which the crystal conducts best", "lowest_plasmon_eV": 0.68, "interband_onset_eV": 0.67, "width_of_clear_window_above_plasmon_eV": 0.0, "reflectance_percent": {"450 nm": 35, "550 nm": 33, "633 nm": 31, "650 nm": 31}, "permittivity_at_633_nm": {"ε1": 7.5, "ε2": 7.0}, "dip_in_reflectance": {"wavelength_nm": 630, "reflectance_percent": 31}, "interband_ε2": {"0.5 eV": 0.36, "0.75 eV": 1.1, "1 eV": 5.9, "1.25 eV": 8.8, "1.5 eV": 9.0, "2 eV": 6.9, "3 eV": 9.4, "5 eV": 9.2}, "colour_CIELAB": {"L*": 64, "a*": -2, "b*": -2, "C*": 3}, "sunlight_absorbed_by_an_opaque_piece_percent": 66, "daylight_through_a_10_nm_film_percent": 45, "width_of_hyperbolic_range_eV": 0.0, "absorption_of_a_small_sphere_in_water_um2_per_um3": {"400 to 700 nm": 12, "700 to 1350 nm": 5.7}, "mean_interband_ε2_from_800_to_2500_nm": 5.3}, "ground_state": {"method": "r²SCAN+rVV10", "program": "dft", "energy_above_hull_meV_per_atom": 9, "magnetic_order": "none"}, "notes_on_the_results": {"notes": ["The free electrons' plasma energy is 2.59 eV (2.7 along b, 2.6 at 44° from c and 2.4 at 30° from a). The plasmon is given for light polarised in the direction in which the crystal conducts best. With the transitions between bands, the lowest plasmon lies at 0.68 eV, where that polarisation's ε₁ rises through zero and ε₂, with the free electrons' part, is 3.4. With such a loss a zero counts only if its width is under a fifth of its energy, and this one's width is 0.12 eV, which depends on the assumed damping.", "Up to 8 eV, the mean ε₂ of the transitions between bands has local peaks of 9.0 at 1.4 eV, 9.5 at 2.9 eV and 9.4 at 4.8 eV. For light polarised in the direction in which the crystal conducts best, the ε₂ of the transitions between bands first reaches 1 at 0.67 eV. It is over 1 at the plasmon, so no clear window, in which it would stay under 1, opens there.", "At 633 nm, depending on the polarisation, the reflectance runs from 28 to 34%, a contrast of 6 points.", "Between 0.5 and 5 eV, a small sphere of it in water absorbs with its most prominent peak at 0.62 eV, where its cross-section for each volume is 21 μm² per μm³ and ε is −3.1 + 2.7i for the polarisation that absorbs most. By 5 eV that cross-section has risen further, to 48. The sphere's plasmon needs ε₁ near −3.5 and a small ε₂.", "From 5.04 eV to 5.76 eV, ε₁ is negative for one polarisation and positive for another, and that is the widest of several such stretches. But to count as hyperbolic it has to be larger in size than ε₂ in both, and no such range is 0.05 eV wide. Within that stretch it comes nearest at 5.61 eV, where ε is −0.75 + 7.4i at 37° from c and 0.73 + 7.6i at 51° from a."]}, "run_times": {"this_property": ["r²SCAN+rVV10 single point with independent-particle optics (12 atoms, 160 k-points, 80-point k-mesh for the optics, 248 bands, k·p interpolation between the k-points): 1.7 min on 16 vCPUs (AMD EPYC)."]}}